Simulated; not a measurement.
{"formula": "CsRhS2", "space_group": "R-3m", "property": "orbital make-up of the electronic states", "method": {"name": "r²SCAN, with Löwdin's projections of the states", "program": "our DFT code", "known_error": "In our tests on 61 crystals, our DFT code and VASP agreed within 0.05 eV on a centre and 1 point on a share nine times in ten, but another choice of orbitals often changes a share by 10 to 60% of itself, and typically moves a centre by 0.1 eV, or by 0.3 for an early metal's d and 0.7 for a metal's p."}, "notes": ["Our DFT code projects the states on free atoms' orbitals, made orthogonal by Löwdin's method, and our own script averages over energy, so counts and shares are approximate.", "A shell's centre is the mean energy of the middle 80% of its filled states, over all its element's atoms, and its marks are the means around their 10% and 90% points. Its count includes its share of the bonds, so a formally empty shell has one too.", "Energies are from the valence-band top, and states are counted down to −12 eV, or −17 for Cs 5p and S 3p. A shell may have gaps between its marks, so its centre is a mean and needn't be a level. Weight in a distant band can pull a mark far out, and the centre too.", "The shares of the highest filled and the lowest empty state are means over any states that are degenerate with them. Those within 0.3 eV can differ, since a flatter band nearby can outweigh that state.", "The rest of the states lies in shells that aren't named, such as most elements' outer s, or in no orbital, as between the atoms. Most metals' empty p shells aren't projected on, so their neighbours' counts and shares take in part of that weight.", "The empty d shell of Cs isn't projected on, so the other atoms' shares take in part of that weight.", "These states are calculated without spin–orbit coupling, which would split Cs 5p.", "The remaining notes are on the crystal's structure and ground state.", "The gap in r²SCAN is typically 20 to 30% too narrow, by our tests."], "values": {"filled_shells": {"Cs 5p": {"electrons_per_atom": 5.9, "centre_eV": -9.5, "lower_mark_eV": -10.5, "upper_mark_eV": -8.6}, "Rh 4d": {"electrons_per_atom": 7.9, "centre_eV": -2.35, "lower_mark_eV": -4.9, "upper_mark_eV": -0.6}, "S 3p": {"electrons_per_atom": 4.7, "centre_eV": -3.19, "lower_mark_eV": -5.2, "upper_mark_eV": -0.7}}, "shares_within_0.3_eV_of_the_valence_band_top_percent": {"Rh 4d": 52, "S 3p": 42, "the rest": 6}, "shares_within_0.3_eV_of_the_conduction_band_bottom_percent": {"Rh 4d": 45, "S 3p": 35, "the rest": 21}, "shares_of_the_highest_filled_state_percent": {"Rh 4d": 49, "S 3p": 46, "the rest": 5}, "shares_of_the_lowest_empty_state_percent": {"Rh 4d": 46, "S 3p": 28, "the rest": 26}}, "structure": {"cell": {"a": 3.746, "c": 22.156}, "sites": [["Cs", "3a", 0, 0, 0], ["Rh", "3b", 0, 0, 0.5], ["S", "6c", 0, 0, 0.2168]], "relaxed_in": "r²SCAN", "starting_structure": "a calculated one, made by putting other elements into a structure from the Materials Project or the Crystallography Open Database and relaxing it with the learned potential PET-OMat"}, "ground_state": {"method": "r²SCAN", "program": "our DFT code", "energy_above_hull_meV_per_atom": 17, "magnetic_order": "none"}, "notes_on_the_results": {"notes": ["The highest energy at which Cs 5p holds most of the states is −8.54 eV, and the next band begins 2.65 eV above that."]}, "run_times": {"this_property": ["Our DFT code, r²SCAN single point with density of states (4 atoms, 8×8×8 k-mesh, 17×17×17 k-mesh for the density of states): 36 s on 4 vCPUs (Intel Xeon)."]}}